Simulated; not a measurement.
{"formula": "CaLa2AlN", "space_group": "P4/mmm", "property": "plasma frequency and Fermi velocity", "method": {"name": "r²SCAN+rVV10", "program": "The DFT code and BoltzTraP2 26.3.1", "known_error": "In our tests on 28 metals, its plasma frequencies missed the measured ones by 13% in the median and were mostly too high, most of all in the magnets Fe and FeSn, at 1.7 and 2.6 times the measured."}, "notes": ["BoltzTraP2 interpolated the bands from 1000 irreducible k-points. The sums over the Fermi surface are at 300 K, without spin–orbit coupling. The plasma frequency is Drude's, unscreened. All electrons are taken to have one mean free path λ, which isn't calculated. Correlations that make electrons heavier are left out."], "structure": {"cell": {"a": 5.089, "c": 4.884}, "sites": [["Ca", "1a", 0, 0, 0], ["La", "2e", 0, 0.5, 0.5], ["Al", "1c", 0.5, 0.5, 0], ["N", "1b", 0, 0, 0.5]], "relaxed_in": "r²SCAN+rVV10", "starting_structure": "a calculated one from the Alexandria database"}, "values": {"plasma_frequency_eV": 1.89, "rms_fermi_velocity_1e5_m_per_s": 3.24, "resistivity_times_mean_free_path_1e-16_ohm_m2": 47.3, "lowest_plasma_frequency_eV": 1.87, "highest_plasma_frequency_eV": 1.93, "resistivity_times_mean_free_path_along_best_axis_1e-16_ohm_m2": 45.3, "resistivity_times_mean_free_path_along_worst_axis_1e-16_ohm_m2": 48.3}, "ground_state": {"method": "r²SCAN+rVV10", "program": "dft", "energy_above_hull_meV_per_atom": 0, "magnetic_order": "none"}, "notes_on_the_results": {"notes": ["The plasma frequency is 1.87 eV in the ab plane and 1.93 along c, with a root mean square of 1.89. On their own k-mesh, these sums have 0.33 states per eV and atom at the Fermi level.", "The resistivity times λ is 48.3 × 10⁻¹⁶ Ω m² in the ab plane and 45.3 along c, with a harmonic mean of 47.3."]}, "run_times": {"this_property": ["r²SCAN+rVV10 single point with band energies, 2 runs (5 atoms, 360 k-points): 10 s (bands at 70 k-points) and 10 s (bands at 165 k-points) on 4 vCPUs (AMD EPYC).", "r²SCAN+rVV10 single point with band energies, 5 runs (5 atoms, 360 k-points): from 8 s (bands at 385 k-points) to 12 s (bands at 1,000 k-points) on 16 vCPUs (AMD EPYC), summing to 48 s.", "BoltzTraP2, band interpolation and Boltzmann transport, 4 runs (5 atoms, 5 bands): from 3 s (70 irreducible k-points) to 13 s (1,000 irreducible k-points) on 4 vCPUs (Intel Xeon), summing to 24 s.", "Together these used 16 vCPU-minutes."]}}